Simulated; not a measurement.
{"material": "amorphous SiO₂/largely crystalline HfO₂ with an oxide layer of 75% Be and 25% Mg", "family": "dipole layers between amorphous silica and largely crystalline hafnia", "design": {"dopant": "Be", "codopant": "Mg", "share": 25}, "added_cations_1e14_per_cm2": {"Be": 5.44, "Mg": 1.81}, "method": "Learned potentials made this structure. NEP89 quenched the two films, and PET-MAD relaxed them, and then, with every mass set to 25 u, melted the middle of the stack at 5000 K, held it at 3200 K for 4.5 ps, cooled it to 1400 K in 9 ps and then to 100 K, and relaxed it. r²SCAN at 500 eV (PAW, Γ point, dipole correction) then relaxed it for up to 12 steps, towards 0.12 eV/Å. Atoms tagged 0 stayed where the potentials put them, and those tagged 2 moved as one body. The undoped stacks' and crystalline oxides' values were calculated beforehand in the DFT code, with the same PAW files. A threshold shift is the vacuum step of a blank, which is the same stack with a layer of HfO₂, less this stack's.", "check_against_measurements": "This method missed its check: for six elements, differences between mean shifts were 0.32 V off, where 0.25 was allowed and predicting no change gives 0.44. That supports a large change's direction, and not its size. The other quantities are unchecked. No measured shift was compared for Be.", "limits": "There is no silicon channel, gate metal or fixed charge, and the layer was put at the interface by hand. The potentials have no explicit long-range electrostatics. PET-MAD's energies favour large dipoles more than r²SCAN's do, so it probably exaggerates differences between layers. The slab's free faces can set its gap. The melt's height is fixed by an assumed volume for each oxide, which the added thickness mostly repeats.", "note": "This is one small glass. Its step scatters from glass to glass by 0.6 to 1.2 V, depending on the layer, so only the mean of many is a prediction. A state's shares are as the DFT code divides it among the atoms, and another division would give other shares.", "zero_of_the_shifts": "The blank only adds HfO₂ to HfO₂, which should shift nothing, yet its vacuum step lies 0.26 ± 0.05 V from that of the stack with no layer, for an unknown cause. So the zero of these shifts is unsure by about that much, and those from the blank were mostly more negative than the measured ones.", "threshold_shift_of_all_cells_V": {"mean": 0.016, "standard_error": 0.08, "cells": 127, "mean_from_the_stack_with_no_layer": 0.277}, "r2SCAN": {"vacuum_step_hafnia_less_silica_eV": -1.654, "slab_gap_eV": 4.017, "highest_filled_state_shares": {"O": 0.94, "Si": 0.0, "Hf": 0.03, "Be": 0.03, "Mg": 0.0}, "lowest_empty_state_shares": {"O": 0.5, "Si": 0.0, "Hf": 0.49, "Be": 0.0, "Mg": 0.0}, "threshold_shift_V": 0.266, "largest_force_left_eV_per_angstrom": 0.061, "dopants": {"Be": {"effective_coordination_number": 3.03, "oxygen_bond_angstrom": 1.568, "share_of_its_oxygens_on_Si": 0.47, "share_of_its_oxygens_on_Hf": 0.71}, "Mg": {"effective_coordination_number": 4.05, "oxygen_bond_angstrom": 2.063, "share_of_its_oxygens_on_Si": 0.5, "share_of_its_oxygens_on_Hf": 0.75}}, "Si_O_Si_bridges": 42, "oxygens_on_one_Si": 13, "O_O_bonds": 0}, "structure_from_the_learned_potentials": {"cell_angstrom": [10.5, 10.5, 28.0], "elements": "O O O Si O O Si Si O O O O O O Si O O Si Si O O O Si O O Si Si Si Si O O O Si Si O O O O O O O O O Si O Si O O O O O O Si Si Si O Si O Si O Si O O Si O Si Si O O O O O O O Hf O O O Hf O O O Hf O O O O Hf Hf Hf O Hf Hf Hf O Hf Hf O Hf O Hf Hf O O O Hf Hf O O O O O Hf O O O Hf O O O Hf Hf O Hf O Hf Hf O O O O O O O O O Hf O O O O O O O O O Be O O Be Be O Mg Be Mg O O O Be Be", "tags": "0010101110110011100001100000111101010111100011001100110001111111000011002121222112111212221121211121112122122111121222122221211111122211222212121111111111111111", "positions_angstrom": [[1.993, 1.491, 9.007], [4.124, 2.274, 7.61], [10.092, 9.368, 12.446], [9.264, 4.665, 6.086], [6.238, 9.289, 10.149], [5.684, 2.677, 5.579], [4.931, 8.9, 9.265], [1.165, 5.756, 11.576], [8.352, 0.892, 10.507], [8.797, 4.752, 7.641], [6.176, 6.344, 14.09], [0.814, 8.411, 10.085], [2.145, 7.383, 8.07], [10.11, 0.345, 8.763], [5.928, 6.077, 9.555], [8.175, 5.634, 12.436], [0.885, 5.826, 9.958], [0.971, 0.713, 8.0], [4.201, 2.12, 6.005], [4.209, 0.537, 5.642], [8.827, 8.846, 6.096], [3.496, 3.495, 9.894], [8.718, 10.321, 9.358], [0.707, 1.694, 6.717], [6.186, 9.282, 6.075], [2.077, 8.446, 6.838], [9.853, 7.606, 6.406], [4.667, 9.713, 6.463], [3.888, 4.393, 11.192], [2.028, 9.788, 11.992], [4.956, 5.522, 10.737], [6.514, 4.777, 8.797], [0.854, 7.152, 9.035], [7.938, 2.357, 10.981], [7.365, 2.613, 7.71], [4.922, 1.666, 16.146], [4.688, 10.034, 8.052], [3.788, 8.914, 10.414], [9.034, 4.19, 14.432], [8.746, 8.92, 10.171], [4.214, 0.849, 11.382], [10.065, 7.369, 8.032], [2.804, 2.816, 5.432], [7.881, 3.848, 8.627], [4.401, 3.357, 12.354], [7.516, 6.857, 13.276], [1.689, 9.894, 7.442], [1.978, 3.761, 7.708], [6.384, 2.488, 11.024], [7.247, 6.803, 10.139], [3.549, 8.567, 6.162], [7.71, 10.076, 8.099], [3.617, 9.922, 11.698], [9.172, 4.425, 12.858], [2.926, 2.761, 8.577], [8.186, 3.61, 5.413], [1.425, 3.113, 6.323], [5.148, 7.322, 8.772], [5.576, 8.278, 17.653], [1.093, 7.198, 12.29], [7.377, 8.297, 10.721], [8.71, 2.86, 12.378], [2.63, 5.156, 11.829], [0.83, 8.724, 11.694], [9.304, 6.249, 5.669], [7.235, 2.443, 6.087], [7.643, 9.903, 6.488], [7.726, 0.898, 5.797], [8.618, 3.446, 9.968], [0.13, 4.709, 12.252], [0.268, 4.088, 5.753], [0.856, 7.983, 5.854], [8.26, 4.724, 22.534], [4.226, 9.483, 13.201], [1.716, 2.972, 22.158], [9.171, 1.125, 18.944], [8.258, 1.225, 22.53], [0.244, 9.973, 20.773], [9.631, 8.222, 21.06], [0.528, 2.377, 17.808], [0.266, 9.498, 15.118], [0.242, 2.974, 20.771], [6.362, 5.748, 16.087], [2.45, 3.737, 14.77], [9.659, 8.08, 18.968], [2.967, 9.979, 20.575], [4.334, 8.171, 18.867], [1.717, 9.972, 22.161], [1.717, 6.471, 22.154], [6.967, 6.472, 22.162], [3.667, 1.915, 18.353], [8.523, 3.001, 18.31], [4.383, 8.224, 21.057], [2.132, 3.06, 18.617], [3.011, 8.224, 22.527], [8.359, 2.176, 14.502], [8.54, 6.654, 18.531], [8.632, 2.245, 16.469], [6.964, 2.972, 22.159], [8.544, 7.483, 14.367], [5.287, 2.998, 17.687], [7.545, 10.338, 18.558], [0.568, 1.223, 22.587], [6.991, 8.13, 18.511], [3.011, 4.722, 22.525], [9.63, 1.222, 21.059], [10.354, 0.735, 16.655], [5.82, 8.226, 22.587], [5.493, 2.971, 20.769], [6.465, 2.499, 14.156], [8.591, 10.0, 16.958], [4.974, 4.246, 15.928], [1.838, 8.785, 16.099], [2.969, 6.474, 20.571], [5.585, 9.981, 17.591], [5.495, 6.474, 20.772], [4.378, 1.222, 21.059], [0.57, 4.725, 22.584], [2.236, 4.737, 17.536], [8.218, 9.973, 20.576], [6.966, 9.973, 22.159], [9.629, 4.723, 21.06], [8.261, 8.222, 22.532], [2.003, 5.542, 15.635], [0.57, 8.22, 22.585], [3.36, 6.368, 18.497], [4.505, 2.857, 14.462], [6.725, 1.778, 18.452], [2.012, 7.23, 17.364], [3.044, 7.085, 14.975], [6.948, 4.318, 17.65], [8.217, 6.473, 20.576], [0.245, 6.472, 20.765], [5.819, 4.722, 22.584], [4.276, 4.537, 18.959], [9.415, 4.774, 18.923], [4.382, 4.722, 21.055], [5.817, 1.222, 22.585], [2.964, 2.968, 20.572], [3.01, 1.224, 22.535], [8.29, 6.311, 16.544], [8.215, 2.976, 20.575], [7.141, 8.117, 12.325], [5.497, 9.974, 20.766], [1.38, 10.19, 17.352], [3.078, 1.393, 14.181], [9.32, 6.547, 15.369], [6.115, 8.15, 15.977], [3.653, 9.768, 15.694], [4.588, 0.226, 16.622], [9.908, 9.891, 13.84], [0.284, 6.306, 15.415], [4.682, 7.998, 14.476], [3.582, 10.455, 14.27], [7.856, 9.145, 15.36], [0.385, 1.756, 14.994], [5.072, 6.584, 17.35], [8.577, 0.182, 14.269], [5.037, 2.076, 11.524], [1.78, 2.279, 14.61]]}, "structure_after_r2SCAN": {"cell_angstrom": [10.5, 10.5, 28.0], "elements": "O O O Si O O Si Si O O O O O O Si O O Si Si O O O Si O O Si Si Si Si O O O Si Si O O O O O O O O O Si O Si O O O O O O Si Si Si O Si O Si O Si O O Si O Si Si O O O O O O O Hf O O O Hf O O O Hf O O O O Hf Hf Hf O Hf Hf Hf O Hf Hf O Hf O Hf Hf O O O Hf Hf O O O O O Hf O O O Hf O O O Hf Hf O Hf O Hf Hf O O O O O O O O O Hf O O O O O O O O O Be O O Be Be O Mg Be Mg O O O Be Be", "tags": "0010101110110011100001100000111101010111100011001100110001111111000011002121222112111212221121211121112122122111121222122221211111122211222212121111111111111111", "positions_angstrom": [[1.993, 1.491, 9.007], [4.124, 2.274, 7.61], [10.111, 9.333, 12.419], [9.264, 4.665, 6.086], [6.226, 9.243, 10.158], [5.684, 2.677, 5.579], [4.931, 8.877, 9.244], [1.137, 5.717, 11.56], [8.353, 0.837, 10.52], [8.797, 4.752, 7.641], [6.076, 6.174, 13.978], [0.821, 8.41, 10.074], [2.145, 7.383, 8.07], [10.11, 0.345, 8.763], [5.905, 6.056, 9.54], [7.982, 5.414, 12.247], [0.869, 5.815, 9.945], [0.971, 0.713, 8.0], [4.201, 2.12, 6.005], [4.209, 0.537, 5.642], [8.827, 8.846, 6.096], [3.524, 3.469, 9.892], [8.727, 10.288, 9.352], [0.707, 1.694, 6.717], [6.186, 9.282, 6.075], [2.077, 8.446, 6.838], [9.853, 7.606, 6.406], [4.667, 9.713, 6.463], [3.885, 4.362, 11.199], [2.054, 9.747, 11.994], [4.925, 5.524, 10.739], [6.5, 4.749, 8.805], [0.854, 7.152, 9.035], [7.943, 2.31, 10.95], [7.365, 2.613, 7.71], [4.901, 1.457, 16.097], [4.688, 10.034, 8.052], [3.769, 8.888, 10.366], [8.892, 4.256, 14.387], [8.744, 8.882, 10.158], [4.259, 0.789, 11.403], [10.065, 7.369, 8.032], [2.804, 2.816, 5.432], [7.881, 3.848, 8.627], [4.419, 3.307, 12.336], [7.434, 6.646, 13.166], [1.689, 9.894, 7.442], [1.978, 3.761, 7.708], [6.394, 2.472, 10.98], [7.239, 6.78, 10.086], [3.549, 8.567, 6.162], [7.71, 10.076, 8.099], [3.641, 9.86, 11.678], [9.084, 4.361, 12.778], [2.926, 2.761, 8.577], [8.186, 3.61, 5.413], [1.425, 3.113, 6.323], [5.139, 7.301, 8.743], [5.572, 8.039, 17.595], [1.119, 7.163, 12.264], [7.376, 8.254, 10.707], [8.73, 2.764, 12.373], [2.579, 5.057, 11.824], [0.856, 8.691, 11.68], [9.304, 6.249, 5.669], [7.235, 2.443, 6.087], [7.643, 9.903, 6.488], [7.726, 0.898, 5.797], [8.634, 3.405, 9.954], [0.043, 4.718, 12.229], [0.268, 4.088, 5.753], [0.856, 7.983, 5.854], [8.225, 4.495, 22.474], [4.258, 9.334, 13.142], [1.68, 2.742, 22.098], [9.16, 0.908, 18.867], [8.222, 0.996, 22.469], [0.209, 9.743, 20.712], [9.595, 7.992, 20.999], [0.582, 2.115, 17.725], [0.257, 9.242, 15.082], [0.207, 2.744, 20.71], [6.348, 5.574, 15.984], [2.475, 3.505, 14.726], [9.638, 7.833, 18.903], [2.932, 9.75, 20.514], [4.324, 7.943, 18.805], [1.681, 9.743, 22.1], [1.681, 6.242, 22.093], [6.932, 6.243, 22.101], [3.7, 1.675, 18.346], [8.473, 2.789, 18.255], [4.347, 7.995, 20.996], [2.151, 2.82, 18.551], [2.975, 7.995, 22.466], [8.38, 1.973, 14.44], [8.523, 6.406, 18.456], [8.665, 2.089, 16.392], [6.928, 2.742, 22.098], [8.545, 7.051, 14.266], [5.286, 2.786, 17.63], [7.544, 10.098, 18.487], [0.532, 0.994, 22.526], [6.986, 7.891, 18.45], [2.975, 4.492, 22.464], [9.595, 0.993, 20.998], [10.36, 0.51, 16.599], [5.784, 7.997, 22.526], [5.457, 2.742, 20.708], [6.489, 2.272, 14.108], [8.613, 9.764, 16.909], [4.983, 4.048, 15.852], [1.861, 8.567, 16.05], [2.934, 6.245, 20.51], [5.588, 9.738, 17.525], [5.46, 6.245, 20.712], [4.342, 0.992, 20.998], [0.534, 4.496, 22.524], [2.255, 4.497, 17.471], [8.183, 9.744, 20.515], [6.93, 9.743, 22.098], [9.593, 4.494, 20.999], [8.225, 7.993, 22.472], [2.024, 5.322, 15.574], [0.534, 7.99, 22.524], [3.346, 6.138, 18.435], [4.505, 2.656, 14.412], [6.715, 1.537, 18.373], [1.997, 6.984, 17.28], [3.014, 6.925, 14.904], [6.918, 4.092, 17.622], [8.182, 6.243, 20.516], [0.21, 6.243, 20.704], [5.783, 4.493, 22.523], [4.261, 4.314, 18.903], [9.395, 4.536, 18.874], [4.346, 4.493, 20.994], [5.781, 0.993, 22.524], [2.928, 2.739, 20.511], [2.974, 0.995, 22.474], [8.278, 6.004, 16.484], [8.179, 2.747, 20.514], [7.157, 7.999, 12.307], [5.461, 9.744, 20.705], [1.397, 9.98, 17.293], [3.086, 1.18, 14.127], [9.245, 5.816, 15.164], [6.149, 7.885, 15.922], [3.679, 9.554, 15.642], [4.606, 0.005, 16.568], [9.972, 9.798, 13.83], [0.259, 5.856, 15.333], [4.675, 7.81, 14.39], [3.606, 10.256, 14.234], [8.063, 8.746, 15.326], [0.386, 1.538, 14.89], [5.058, 6.357, 17.29], [8.615, 0.003, 14.306], [5.05, 2.044, 11.477], [1.8, 2.06, 14.539]]}, "run_times": ["melt and quench of 2 cells with the learned potential PET-MAD, 64 runs (160 atoms): 1,995 to 9,053 s each on 4 vCPUs (AMD EPYC, Intel Xeon).", "r²SCAN relaxation, 128 runs (160 atoms): 138 to 1,126 s each on 16 vCPUs (AMD EPYC, Intel Xeon).", "HSE06 single point, 4 runs (160 atoms): 583 to 738 s each on 16 vCPUs (Intel Xeon)."]}